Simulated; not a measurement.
{"formula": "Ni14IrSn", "space_group": "Amm2", "property": "electric field gradients and quadrupole couplings", "method": {"name": "r²SCAN", "program": "our DFT code", "known_error": "These runs use our DFT code's usual PAW data, as the ground state did."}, "notes": ["The gradients are for atoms at rest. Vzz is the tensor's principal value of largest size. A coupling is the size of eQVzz/h, for the isotope's tabulated quadrupole moment Q (Stone, IAEA, INDC(NDS)-0833, 2021). A site's number counts its element's sites in the structure's order.", "Spin–orbit coupling is left out, which can move the gradients at and beside Ir and Sn. In our tests it moved some heavy elements' by next to nothing, and Bi's in Bi₂Se₃ by over half.", "The gradients are those of the magnetic state, whose order, uneven filling of the orbitals or slight distortion can give a site a gradient or an asymmetry that the structure's symmetry forbids. Where it makes a site's atoms differ, the largest is given. An NQR line leaves out the hyperfine field of that order, which would split it.", "The remaining notes are on the crystal's structure and ground state.", "r²SCAN can give a metal moments that are too large, or that the real one lacks, and can choose the wrong order."], "caution": "Some of these results are doubtful; see the notes after them.", "structure": {"cell": {"a": 8.213, "b": 5.095, "c": 8.756}, "sites": [["Ni", "2a", 0, 0, 0.0016], ["Ni", "2a", 0, 0, 0.5], ["Ni", "4c", 0.2391, 0, 0.6652], ["Ni", "4c", 0.2453, 0, 0.1667], ["Ni", "4d", 0, 0.2481, 0.2493], ["Ni", "4e", 0.5, 0.2499, 0.0849], ["Ni", "8f", 0.2383, 0.2475, 0.4195], ["Ir", "2b", 0.5, 0, 0.3345], ["Sn", "2b", 0.5, 0, 0.8347]], "relaxed_in": "r²SCAN", "starting_structure": "a calculated one from the Alexandria database"}, "values": {"sites": {"Ni1": {"Vzz_1e21_V_per_m2": -1.7, "asymmetry": 0.24, "isotope": "61Ni", "quadrupole_coupling_size_MHz": 6.66, "highest_NQR_line_MHz": 3.36}, "Ni2": {"Vzz_1e21_V_per_m2": 3.11, "asymmetry": 0.13, "isotope": "61Ni", "quadrupole_coupling_size_MHz": 12.2, "highest_NQR_line_MHz": 6.1}, "Ni3": {"Vzz_1e21_V_per_m2": 1.89, "asymmetry": 0.64, "isotope": "61Ni", "quadrupole_coupling_size_MHz": 7.4, "highest_NQR_line_MHz": 3.94}, "Ni4": {"Vzz_1e21_V_per_m2": -2.29, "asymmetry": 0.36, "isotope": "61Ni", "quadrupole_coupling_size_MHz": 8.96, "highest_NQR_line_MHz": 4.57}, "Ni5": {"Vzz_1e21_V_per_m2": -0.29, "asymmetry": 0.66, "isotope": "61Ni", "quadrupole_coupling_size_MHz": 1.12, "highest_NQR_line_MHz": 0.597}, "Ni6": {"Vzz_1e21_V_per_m2": -2.26, "asymmetry": 0.14, "isotope": "61Ni", "quadrupole_coupling_size_MHz": 8.84, "highest_NQR_line_MHz": 4.44}, "Ni7": {"Vzz_1e21_V_per_m2": -2.18, "asymmetry": 0.5, "isotope": "61Ni", "quadrupole_coupling_size_MHz": 8.55, "highest_NQR_line_MHz": 4.45}, "Ir": {"Vzz_1e21_V_per_m2": 5.73, "asymmetry": 0.91, "Vzz_axis": "along a", "isotope": "191Ir", "quadrupole_coupling_size_MHz": 113, "highest_NQR_line_MHz": 63.9}, "Sn": {"Vzz_1e21_V_per_m2": -11.0, "asymmetry": 0.48}}}, "ground_state": {"method": "r²SCAN", "program": "our DFT code", "energy_above_hull_meV_per_atom": 81, "magnetic_order": "ferromagnetic"}, "notes_on_the_results": {"notes": ["By Löwdin's projections in our DFT code, Ir's d orbitals hold 8.19 electrons, and dxy + dx²−y² − (dxz + dyz)/2 − dz² is +0.01, with z along the axis of Vzz. These counts move charge from anions to cations, so they compare only between sites with like neighbours, and to about 0.03 electron. A positive imbalance makes Vzz more positive, but uneven p orbitals, which aren't counted, often outweigh it.", "The gradient at Ir is less sure than the known error says.", "The gradient at Ni1, Ni2, Ni3, Ni4, Ni5, Ni6 and Ni7 is less sure than the known error says. In our repeats of gradients over 0.3 × 10²¹ V/m² that passed our other checks, our DFT code's and VASP's sizes differed by over a quarter at 17 of 48 sites of Ni, against 4% of the sites of most other elements.", "At Ni1, Ni2, Ni3, Ni4, Ni5, Ni6, Ni7 and Sn, a coarser mesh of k-points may change the gradient by up to a quarter, or by 0.04 × 10²¹ V/m² where it is small.", "Where the asymmetry is near 1, Vzz's sign and axis say little."]}, "run_times": {"this_property": ["Our DFT code, r²SCAN single point with electric field gradients (16 atoms, 1,024 k-points, spin-polarised): 4.1 min on 16 vCPUs (Intel Xeon).", "Our DFT code, r²SCAN single point with electric field gradients on a coarser k-mesh as a check (16 atoms, 500 k-points, spin-polarised): 2.2 min on 16 vCPUs (Intel Xeon).", "Our DFT code, r²SCAN single point (16 atoms, 1,200 k-points, spin-polarised): 11 min on 16 vCPUs (Intel Xeon).", "Together these used 4.7 vCPU-hours."]}}